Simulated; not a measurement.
{"formula": "C7H8N4", "space_group": "P2_12_12", "property": "electric field gradients and quadrupole couplings", "method": {"name": "r²SCAN+rVV10", "program": "dft", "known_error": "In our tests on 74 crystals, 83 quadrupole couplings of various elements lay typically 10% from the measured ones, and within 25% four times in five, though small ones can be far off."}, "notes": ["The gradients are for atoms at rest. Vzz is the tensor's principal value of largest size. A coupling is the size of eQVzz/h, for the isotope's tabulated quadrupole moment Q (Stone, IAEA, INDC(NDS)-0833, 2021). A site's number counts its element's sites in the structure's order.", "Our tests had no ²H, and no ¹⁴N in a molecule. Where water or a CH₃, NH₃ or NH₄ group turns, a measured coupling is an average, and can be far smaller.", "The remaining notes are on the crystal's structure and ground state.", "In a crystal of molecules, the gap in r²SCAN+rVV10 was typically 35 to 45% narrower than by G₀W₀ in our tests."], "values": {"sites": {"C1": {"Vzz_1e21_V_per_m2": -3.93, "asymmetry": 0.77}, "C2": {"Vzz_1e21_V_per_m2": -2.11, "asymmetry": 0.22}, "C3": {"Vzz_1e21_V_per_m2": -1.7, "asymmetry": 0.23}, "C4": {"Vzz_1e21_V_per_m2": -2.43, "asymmetry": 0.51}, "H1": {"Vzz_1e21_V_per_m2": 2.85, "asymmetry": 0.11, "isotope": "2H", "quadrupole_coupling_size_MHz": 0.197, "highest_NQR_line_MHz": 0.153}, "H2": {"Vzz_1e21_V_per_m2": 2.54, "asymmetry": 0.07, "isotope": "2H", "quadrupole_coupling_size_MHz": 0.175, "highest_NQR_line_MHz": 0.134}, "H3": {"Vzz_1e21_V_per_m2": 2.97, "asymmetry": 0.09, "isotope": "2H", "quadrupole_coupling_size_MHz": 0.205, "highest_NQR_line_MHz": 0.159}, "H4": {"Vzz_1e21_V_per_m2": 2.91, "asymmetry": 0.11, "isotope": "2H", "quadrupole_coupling_size_MHz": 0.201, "highest_NQR_line_MHz": 0.156}, "N1": {"Vzz_1e21_V_per_m2": -5.28, "asymmetry": 0.24, "Vzz_axis": "at 89° to its shortest bond (to C)", "isotope": "14N", "quadrupole_coupling_size_MHz": 2.61, "highest_NQR_line_MHz": 2.12}, "N2": {"Vzz_1e21_V_per_m2": -7.88, "asymmetry": 0.04, "Vzz_axis": "at 51° to its shortest bond (to C)", "isotope": "14N", "quadrupole_coupling_size_MHz": 3.89, "highest_NQR_line_MHz": 2.96}}}, "structure": {"cell": {"a": 7.872, "b": 10.453, "c": 4.107}, "sites": [["C", "2a", 0, 0, 0.1257], ["C", "4c", 0.125, 0.1961, 0.8723], ["C", "4c", 0.1644, 0.6164, 0.3879], ["C", "4c", 0.2576, 0.0156, 0.7636], ["H", "4c", 0.0317, 0.2588, 0.9808], ["H", "4c", 0.0664, 0.9299, 0.2754], ["H", "4c", 0.0536, 0.6146, 0.5426], ["H", "4c", 0.2202, 0.4139, 0.2393], ["N", "4c", 0.1227, 0.0681, 0.9283], ["N", "4c", 0.2524, 0.2291, 0.682]], "relaxed_in": "r²SCAN+rVV10", "starting_structure": "a measured one from the Crystallography Open Database"}, "ground_state": {"method": "r²SCAN+rVV10", "program": "dft", "energy_above_hull_meV_per_atom": 214, "magnetic_order": "none"}, "notes_on_the_results": {"notes": ["By Löwdin's projections, N1's p orbital along the axis of Vzz holds 1.48 electrons, and the two across it 1.19 each on average; N2's p orbital along the axis of Vzz holds 1.58 electrons, and the two across it 1.18 each on average. These counts move charge from anions to cations, so they compare only between sites with like neighbours, and to about 0.03 electron. In our tests such counts followed large changes of a gradient, but not always those of about 10%.", "The remaining notes are on the crystal's structure and ground state.", "Its volume ends 9% smaller than in the measured structure from which it began. The calculation leaves out thermal and zero-point expansion."]}, "run_times": {"this_property": ["r²SCAN+rVV10 single point with electric field gradients (38 atoms, 120 k-points): 10 s on 16 vCPUs (Intel Xeon).", "r²SCAN+rVV10 single point (38 atoms, 120 k-points): 17 s on 16 vCPUs (AMD EPYC).", "Together these used 7.2 vCPU-minutes."]}}